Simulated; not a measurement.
{"formula": "Pd2RhSe6", "space_group": "C2/m", "property": "one free layer's structure and bands, and the energy to peel it off the crystal", "method": {"name": "r²SCAN+rVV10", "program": "dft", "known_error": "In our tests its exfoliation energies lay within the wide scatter of measurements for three crystals and 35% under the one measurement for a fourth, and of gapless layers only graphene has been compared, whose work function it put 0.3 eV too low."}, "notes": ["Energies are for each Å² that the layer has in the crystal.", "The layer's values leave out spin–orbit coupling.", "The shortest contact between the crystal's layers is Se–Se.", "The layer was relaxed with about 14 Å of vacuum between its images, keeping its symmetry, and wasn't tested for distortions or unstable vibrations. Its cell is converged to about 0.3% by its stress, with any steps made between relaxations in fixed cells.", "The space group and the ground state are the bulk crystal's, as are the sizes of the errors in the later notes, though their warnings about the method hold for the layer too."], "caution": "Some of these results are doubtful; see the notes after them.", "structure": {"free_layer": {"layer_group_in_its_standard_setting": "c2/m11", "cell": {"a": 3.596, "b": 9.502, "gamma": 100.91}, "columns": ["element", "x", "y", "height_Å"], "atoms": [["Pd", 0.3334, 0.6669, -0.012], ["Pd", 0.6666, 0.3331, 0.012], ["Rh", 0.0, 0.0, 0.0], ["Se", 0.8899, 0.7799, -1.392], ["Se", 0.2205, 0.4411, -1.389], ["Se", 0.5555, 0.1109, -1.366], ["Se", 0.4445, 0.8891, 1.366], ["Se", 0.7795, 0.5589, 1.389], ["Se", 0.1101, 0.2202, 1.392]], "relaxed_in": "r²SCAN+rVV10"}, "bulk_crystal": {"cell": {"a": 10.807, "b": 3.756, "c": 11.11, "beta": 121.17}, "sites": [["Pd", "4i", 0.3321, 0, 0.6673], ["Rh", "2a", 0, 0, 0], ["Se", "4i", 0.0977, 0, 0.4358], ["Se", "4i", 0.234, 0, 0.2253], ["Se", "4i", 0.4351, 0, 0.1039]], "relaxed_in": "r²SCAN+rVV10", "starting_structure": "a calculated one from the Alexandria database"}}, "values": {"exfoliation_energy_meV_per_Å2": 29.5, "exfoliation_energy_meV_per_atom": 117, "exfoliation_energy_from_a_better_stacking_meV_per_Å2": 41.2, "layer_band_gap_eV": 0.0, "layer_states_at_fermi_level_per_eV_per_atom": 0.55, "layer_work_function_eV": 5.73, "layer_magnetic_order": "none", "layer_thickness_between_outermost_nuclei_Å": 2.78, "layer_strain_when_freed_percent": {"least": -4.3, "greatest": -1.9}, "layer_spacing_in_the_crystal_Å": 5.4, "shortest_contact_between_layers_Å": 3.1}, "ground_state": {"method": "r²SCAN+rVV10", "program": "dft", "energy_above_hull_meV_per_atom": 59, "magnetic_order": "none"}, "notes_on_the_results": {"notes": ["By an estimate from runs of rigid layers, the crystal would gain 11.7 meV/Å² by sliding its layers to another stacking."]}, "run_times": {"this_property": ["r²SCAN+rVV10 single point, 61 runs (9 atoms): from 8 s (96 k-points, cell with vacuum) to 61 s (1,170 k-points) on 16 vCPUs, summing to 32 min.", "r²SCAN+rVV10 relaxation in a fixed cell, 9 runs (9 atoms, 90 k-points, cell with vacuum): from 11 s (4 steps) to 21 s (5 steps) on 16 vCPUs, summing to 2.0 min.", "r²SCAN+rVV10 single point with band energies (9 atoms, 96 k-points, bands at 114 k-points, cell with vacuum): 19 s on 16 vCPUs (AMD EPYC).", "Together these used 9.0 vCPU-hours."]}}